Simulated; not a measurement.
{"series": "A molecule parts over two of the surface's atoms (the etchant: HF; the surface: fluorinated rutile GeO₂(110), with 5.6 terminal F and 5.6 bridging F per nm²; the site: 1; the cation's halogens: F; the atoms to which its halves are drawn: Ge and O)", "what_changes": "the proton's relay", "about": "These values are gathered from the members' own records, and the series may have further members that aren't given here. A pair of members is compared in the methods that have both. The methods disagree on it if two put it in opposite orders, each by more than any stated margin, and it's otherwise too close to tell if one is within that margin. Signs are counted likewise. A percentage is null where the mean size is within the margin. Agreement between methods doesn't show that they're right.", "quantities": [{"quantity": "the adsorption energy, in eV", "methods_and_checks": ["Plane-wave PAW DFT on slabs in VASP 6.6.1, with no zero-point terms. A learned potential proposed the structures, r²SCAN+rVV10 converged them, and any other method is a single point on those. This sort of step hasn't been checked against measurements. Where 17 saddles from the same search were set against experiments, mostly for small molecules on silicon and metals, r²SCAN+rVV10's energy from the gas was off by 0.38 eV on average (70% of their mean size), and too low in 16. These checks, and any counts of repeated searches, are from calculations in our DFT code, another code. The quickest 26 of 28 steps that were searched afresh in both codes had the same sort of outcome, though in one a search found only a part of the path. Their r²SCAN+rVV10 barriers and other energies differed by a mean 0.018 eV (under 2%), and by at most 0.05 eV but for two reaction energies (0.13 and 0.28 eV), whose searches probably found different products. The other 2 weren't compared. RPBE has no dispersion term, so can put a state that dispersion binds, as it does a large adsorbed molecule, far too high. The methods' agreement is therefore also counted without it."], "members": [{"member": "HF", "note": "Its own record lists a doubt.", "r²SCAN+rVV10": -0.81, "HSE06-D3(BJ)": -0.64, "rev-vdW-DF2": -0.64, "RPBE": -0.15}, {"member": "none", "note": "Its own record lists a doubt.", "r²SCAN+rVV10": -0.36, "HSE06-D3(BJ)": -0.28, "rev-vdW-DF2": -0.26, "RPBE": -0.01}], "agreement": {"margin": 0.03, "all methods but RPBE": {"on_each_member's_sign": {"agree": 2, "disagree": 0}, "on_each_pair's_order": {"agree": 1, "disagree": 0}}, "all methods": {"on_each_member's_sign": {"agree": 1, "disagree": 0, "too_close_to_tell": 1}, "on_each_pair's_order": {"agree": 1, "disagree": 0}}, "HSE06-D3(BJ) against r²SCAN+rVV10": {"on_each_member's_sign": {"agree": 2, "disagree": 0}, "on_each_pair's_order": {"agree": 1, "disagree": 0}, "mean_difference": 0.125, "mean_absolute_difference_as_percent_of_the_mean_size": 21.4, "mean_absolute_difference_in_changes_between_members_as_percent_of_their_mean_size": 20.0}, "rev-vdW-DF2 against r²SCAN+rVV10": {"on_each_member's_sign": {"agree": 2, "disagree": 0}, "on_each_pair's_order": {"agree": 1, "disagree": 0}, "mean_difference": 0.135, "mean_absolute_difference_as_percent_of_the_mean_size": 23.1, "mean_absolute_difference_in_changes_between_members_as_percent_of_their_mean_size": 15.6}, "RPBE against r²SCAN+rVV10": {"on_each_member's_sign": {"agree": 1, "disagree": 0, "too_close_to_tell": 1}, "on_each_pair's_order": {"agree": 1, "disagree": 0}, "mean_difference": 0.505, "mean_absolute_difference_as_percent_of_the_mean_size": 86.3, "mean_absolute_difference_in_changes_between_members_as_percent_of_their_mean_size": 68.9}}}]}